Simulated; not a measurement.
{"formula": "Co(AsF6)2", "space_group": "P-1", "property": "magnetic ground state among collinear orders", "method": {"name": "r²SCAN+U+rVV10 (U = 2.3 eV on Co)", "program": "dft", "known_error": "On oxides and halides with a U in our tests, it told rightly whether a magnet has a net moment or is an antiferromagnet in 158 of 184, missed measured ordered moments by 0.3 μB on average, and gave an order to 10 of 11 that really have none. Its competing phases and elements may have used one too. Put on one zero, their energies agreed within 0.13 meV per atom in nine of ten, but about one magnetic run in fifty ended in another state."}, "notes": ["The moments are spins alone, and a site's is that within a sphere whose radius is about 0.4 of its atom's shortest bond.", "In our tests on five chlorides and bromides, the gap in r²SCAN with a U was up to 1.5 eV too narrow. We have tested no fluoride, whose gap may be several eV too narrow."], "caution": "Some of these results are doubtful; see the notes after them.", "values": {"magnetic_order": "antiferromagnetic", "kind_of_order_is_decided_in_this_method": true, "net_moment_μB_per_formula_unit": 0.0, "site_moments_μB": {"Co": [2.66, -2.66]}, "list_of_orders": [{"order": "the ground state's order (spins opposed in none of the Co–Co pairs at 4.82 Å, all at 5.19 Å and all at 8.33 Å)", "energy_meV_per_magnetic_atom": -0.8}, {"order": "spins opposed in none of the Co–Co pairs at 4.82 Å, all at 5.19 Å and none at 8.33 Å", "energy_meV_per_magnetic_atom": -0.8}, {"order": "spins opposed in all of the Co–Co pairs at 4.82 Å, half at 5.19 Å and all at 8.33 Å", "energy_meV_per_magnetic_atom": -0.4}, {"order": "spins opposed in all of the Co–Co pairs at 4.82 Å, half at 5.19 Å and none at 8.33 Å", "energy_meV_per_magnetic_atom": -0.4}, {"order": "parallel spins", "energy_meV_per_magnetic_atom": 0}]}, "structure": {"cell": {"a": 4.825, "b": 5.192, "c": 8.333, "alpha": 74.59, "beta": 89.95, "gamma": 62.34}, "sites": [["Co", "1a", 0, 0, 0], ["As", "2i", 0.2591, 0.5064, 0.7382], ["F", "2i", 0.0196, 0.2719, 0.4316], ["F", "2i", 0.0031, 0.7215, 0.866], ["F", "2i", 0.0756, 0.2699, 0.7962], ["F", "2i", 0.4358, 0.7282, 0.7141], ["F", "2i", 0.4789, 0.7344, 0.0645], ["F", "2i", 0.4843, 0.7369, 0.3586]], "relaxed_in": "r²SCAN+U+rVV10 (U = 2.3 eV on Co)", "starting_structure": "a guess, made by putting other elements into another crystal's structure, and relaxing or resizing it with learned potentials"}, "ground_state": {"method": "r²SCAN+U+rVV10", "program": "dft", "energy_above_hull_meV_per_atom": 0}, "notes_on_the_results": {"notes": ["By their coarse meshes of k-points, the list's energies can be several meV off.", "The lowest orders that were compared lie within 1 meV per magnetic atom of each other, so in this method the crystal would order only below about 10 K, if at all, unless other pairs of spins couple more strongly.", "Spins are parallel out to 4.82 Å, and opposed in all of the Co–Co pairs at 5.19 Å. The spins form alternating (011) layers, 4.4 Å apart.", "This is the lowest state found from nine collinear starts. The list's distances and energies, per Co, are from rougher runs with fewer k-points, on the structure relaxed from parallel spins. With the full k-points, and relaxed only where that promised a gain, this state lies 0.8 meV per Co below parallel spins. Relaxing this order promised next to no gain, so its structure is the one to which the parallel start relaxed. The list leaves out further states, from 0.0 up.", "The electrons with a U may settle in several states, and this is the lowest that a search found in this cell."]}}